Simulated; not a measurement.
{"formula": "GeSb4Te7", "space_group": "P-3m1", "property": "surface energy and band edges", "of": {"face": "(0 0 0 1)", "terminations": ["Te, with Sb at 1.71 Å, Te at 3.69 Å and Sb at 5.67 Å beneath it as cut", "Te, with Sb at 1.70 Å, Te at 3.70 Å and Ge at 5.38 Å beneath it as cut"]}, "method": {"name": "r²SCAN+rVV10 on a slab, with HSE06 for the band edges that are marked so", "program": "dft", "known_error": "In our tests on ten faces, ionisation energies were on average 0.4 eV off in HSE06 and 0.8 in r²SCAN, and up to 1.1 and 1.7 too low (MgO), and seven faces' affinities 0.3 and 0.4 eV off on average, and up to 0.9 and 1.2; the surface energy is untested."}, "notes": ["Layers, chains or molecules can stay where the learned potential left them, with forces under the limit, so the outer atoms' moves are unsure.", "The cut breaks no bond between nearest neighbours.", "The slab's two sides differ, so its energy and stress are their means, and any pair of numbers is in the order of the terminations.", "The slab is bare and stoichiometric. A learned potential (PET-OMat) chose its cut and starting positions, from which r²SCAN+rVV10 relaxed it, with its middle held. A reconstruction may have been missed.", "The remaining notes are on the crystal's structure and ground state.", "Without spin–orbit coupling, a narrow gap in r²SCAN+rVV10 of a compound of Sb, Te, Hg or Tl can be too wide as well as too narrow.", "With spin–orbit coupling a gap in r²SCAN+rVV10 is usually too narrow, so it needn't be nearer the real one than the gap without."], "caution": "Some of these results are doubtful; see the notes after them.", "values": {"mean_surface_energy_J_per_m2": 0.16, "cleavage_energy_meV_per_A2": 20.0, "ionisation_energy_eV": [4.6, 4.56], "electron_affinity_eV": [4.29, 4.25], "ionisation_energy_hse06_eV": [4.68, 4.64], "electron_affinity_hse06_eV": [4.17, 4.14], "mean_tensile_surface_stress_averaged_over_directions_N_per_m": 0.2, "outer_atoms_move_out_from_slab_middle_A": [{"Te": 0.04}, {"Te": 0.0}]}, "structure": {"cell": {"a": 4.269, "c": 24.073}, "sites": [["Ge", "1a", 0, 0, 0], ["Sb", "2d", "1/3", "2/3", 0.1527], ["Sb", "2d", "1/3", "2/3", 0.4176], ["Te", "1b", 0, 0, 0.5], ["Te", "2c", 0, 0, 0.2233], ["Te", "2d", "1/3", "2/3", 0.6532], ["Te", "2d", "1/3", "2/3", 0.9306]], "relaxed_in": "r²SCAN+rVV10", "starting_structure": "a calculated one from the Materials Project", "slab": {"atoms": 24, "thickness_A": 48.1, "surface_cell": {"a": 4.27, "b": 4.27, "gamma": 120.0}}}, "ground_state": {"method": "r²SCAN+rVV10", "program": "dft", "energy_above_hull_meV_per_atom": 2, "magnetic_order": "none"}, "notes_on_the_results": {"notes": ["The values leave out spin–orbit coupling, which takes the crystal's gap from 0.31 to 0.00 eV, and can move both band edges. If it inverts the bands, the real face may have states that cross the gap."]}, "run_times": {"this_property": ["The learned potential PET-OMat, first guess at the structure, which DFT may not use (12 atoms): 11 s on 4 vCPUs (Intel Xeon).", "The learned potential PET-OMat, screening and relaxations of candidate slabs (at most 128 atoms, 14 faces): 10 min on 16 vCPUs (AMD EPYC).", "r²SCAN+rVV10 single point, 2 runs (24 atoms, 49 k-points, cell with vacuum): 41 to 50 s each on 16 vCPUs (AMD EPYC).", "r²SCAN+rVV10 single point, 3 runs (12 atoms): from 11 s (98 k-points) to 51 s (49 k-points, cell with vacuum) on 4 vCPUs, summing to 99 s.", "r²SCAN+rVV10 relaxation in a fixed cell, 2 runs (36 k-points, cell with vacuum, 4 steps): 34 s (12 atoms) and 1.8 min (24 atoms) on 16 vCPUs (AMD EPYC).", "r²SCAN+rVV10 single point with band energies (24 atoms, 49 k-points, bands at 16 k-points, cell with vacuum): 63 s on 16 vCPUs (AMD EPYC).", "r²SCAN+rVV10 single point with band energies (12 atoms, 98 k-points, bands at 1 k-point): 31 s on 4 vCPUs (Intel Xeon).", "HSE06 single point with band energies (12 atoms, 98 k-points, bands at 5 k-points): 5.2 min on 16 vCPUs (AMD EPYC).", "HSE06 single point (12 atoms, 16 k-points, cell with vacuum): 41 s on 16 vCPUs (AMD EPYC).", "Together these used 5.8 vCPU-hours."]}}